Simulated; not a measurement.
{"formula": "Ac2N2Te", "space_group": "C2/c", "property": "relaxed structure and formation energy", "method": {"name": "r²SCAN", "program": "our DFT code", "known_error": "On compounds other than oxides and halides in our tests, it missed measured formation enthalpies by 0.06 eV per atom and volumes by 1.6% on average."}, "notes": ["A learned potential took the relaxation's first steps, and DFT finished it. No distortion of lower symmetry was looked for, except any that an order of spins or orbitals brings, so the crystal may be unstable against one.", "The values with spin–orbit coupling rest on a further run, with no atom moved. All the others leave it out. In our tests on six compounds, our DFT code and VASP differed by 0.01 eV per atom on average in the coupling's effect on the formation energy.", "The hull is built from a list of measured and predicted phases of these elements, in the same method. Most of those were relaxed by a learned potential and then loosely by DFT, which in a few left the potential's cell as it was.", "The formation energy is relative to fcc Ac, N₂ molecules and trigonal Te.", "Our list of phases has no other structure of this formula, so none was compared.", "Actinium has no stable isotope, so this crystal is radioactive."], "caution": "Some of these results are doubtful; see the notes after them.", "values": {"formation_energy_eV_per_atom": -1.44, "energy_above_hull_meV_per_atom": 42, "cohesive_energy_eV_per_atom": 5.22, "band_gap_eV": 0.93, "gap_is_direct": false, "least_direct_gap_eV": 1.29, "density_g_per_cm3": 8.38, "volume_Å3_per_atom": 24.17, "magnetic_order": "none", "formation_energy_with_spin_orbit_eV_per_atom": -1.43, "band_gap_with_spin_orbit_eV": 0.94, "least_direct_gap_with_spin_orbit_eV": 1.29, "dimensions_of_bonding": 3, "is_polar": false, "nearest_neighbours_Å": {"N–N": 1.41, "Ac–N": 2.4, "Ac–Te": 3.38}, "neighbours": {"Ac": "5 N (1 at 2.40 and 4 at 2.69 to 3.05 Å) and 3 Te (1 at 3.38, 1 at 3.41 and 1 at 3.43 Å)", "N": "1 N at 1.41 Å and 5 Ac (1 at 2.40 and 4 at 2.69 to 3.05 Å)", "Te": "6 Ac (2 at 3.38, 2 at 3.41 and 2 at 3.43 Å)"}, "shortest_distances_of_other_pairs_Å": {"Ac–Ac": 3.79}, "lowest_mixture_of_other_formulas": [{"formula": "Ac4N2Te3", "space_group": "Pnma", "share_of_atoms": 0.6, "formation_energy_eV_per_atom": -1.846, "structure_is_by_analogy": true}, {"formula": "AcN2", "space_group": "C2/c", "share_of_atoms": 0.4, "formation_energy_eV_per_atom": -0.937, "structure_is_from": "Alexandria"}], "energy_above_that_mixture_meV_per_atom": 42}, "structure": {"cell": {"a": 15.382, "b": 4.5, "c": 7.091, "beta": 100.01}, "sites": [["Ac", "8f", 0.1537, 0.2186, 0.1521], ["N", "8f", 0.2256, 0.369, 0.5294], ["Te", "4e", 0, 0.7216, 0.25]], "relaxed_in": "r²SCAN", "before_relaxation": {"source": "a calculated one from the Open Quantum Materials Database", "space_group": "C2/c", "cell": {"a": 15.281, "b": 4.499, "c": 7.059, "beta": 99.92}, "sites": [["Ac", "8f", 0.1529, 0.2194, 0.1514], ["N", "8f", 0.2256, 0.3685, 0.5292], ["Te", "4e", 0, 0.7213, 0.25]]}}, "notes_on_the_results": {"notes": ["Through its 5 N and 3 Te, Ac shares faces with 4 Ac, edges with 10 Ac, and corners with 3 Ac.", "No moments survive from a start with parallel spins.", "The band gap is indirect, from a point near k = (1, 0.44, 0) to the zone-boundary point k = (1, 0, 0). The least direct gap lies at the zone-boundary point k = (0.5, 0.5, −0.5). Here k is in the reciprocal axes of the conventional cell.", "Without spin–orbit coupling, a narrow gap in r²SCAN of a compound of Sb, Te, Hg or Tl can be too wide as well as too narrow."]}, "run_times": {"relaxation_and_ground_state": ["The learned potential PET-MAD, first guess at the structure, which DFT may not use (10 atoms): 14 s on 4 vCPUs (AMD EPYC).", "Our DFT code, r²SCAN single point, 3 runs (10 atoms): from 16 s (72 k-points) to 49 s (48 k-points, spin-polarised) on 4 vCPUs (Intel Xeon), summing to 96 s.", "Our DFT code, r²SCAN relaxation (10 atoms, 48 k-points, 10 steps): 2.2 min on 4 vCPUs (Intel Xeon).", "Our DFT code, r²SCAN single point with band energies (10 atoms, 120 k-points, bands at 169 k-points): 20 s on 16 vCPUs (Intel Xeon).", "Our DFT code, r²SCAN single point with band energies (10 atoms, 120 k-points, bands at 38 k-points): 30 s on 4 vCPUs (Intel Xeon).", "Our DFT code, r²SCAN+SOC single point with band energies (10 atoms, 72 k-points, bands at 10 k-points): 57 s on 16 vCPUs (Intel Xeon).", "Together these used 39 vCPU-minutes."]}}